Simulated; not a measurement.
{"formula": "MgCuAgAu", "space_group": "P4/nmm", "property": "orbital make-up of the electronic states", "method": {"name": "r²SCAN, with Löwdin's projections of the states", "program": "our DFT code", "known_error": "In our tests on 61 crystals, our DFT code and VASP agreed within 0.05 eV on a centre and 1 point on a share nine times in ten, but another choice of orbitals often changes a share by 10 to 60% of itself, and typically moves a centre by 0.1 eV, or by 0.3 for an early metal's d and 0.7 for a metal's p."}, "notes": ["Our DFT code projects the states on free atoms' orbitals, made orthogonal by Löwdin's method, and our own script averages over energy, so counts and shares are approximate.", "A shell's centre is the mean energy of the middle 80% of its filled states, over all its element's atoms, and its marks are the means around their 10% and 90% points. Its count includes its share of the bonds, so a formally empty shell has one too.", "Energies are from the Fermi level, and states are counted down to −12 eV. A shell may have gaps between its marks, so its centre is a mean and needn't be a level. Weight in a distant band can pull a mark far out, and the centre too.", "Densities of states are of both spins, and are converged to about 5%, except beside narrow peaks and in dips. Those at the Fermi level are averaged over about 0.1 eV, so beside a steep edge they take in its tail.", "These states are calculated without spin–orbit coupling, which would split Au 5d."], "caution": "Some of these results are doubtful; see the notes after them.", "values": {"filled_shells": {"Cu 3d": {"electrons_per_atom": 9.8, "centre_eV": -2.81, "lower_mark_eV": -4.5, "upper_mark_eV": -2.1}, "Ag 4d": {"electrons_per_atom": 9.9, "centre_eV": -5.02, "lower_mark_eV": -6.3, "upper_mark_eV": -3.8}, "Au 5d": {"electrons_per_atom": 9.8, "centre_eV": -5.04, "lower_mark_eV": -6.1, "upper_mark_eV": -3.0}}, "states_at_the_fermi_level_per_eV_per_atom": 0.27, "mean_states_per_eV_per_atom_in_ranges_from_the_fermi_level": {"−1.5 to 0 eV": 0.28, "−0.3 to 0 eV": 0.29, "0 to 0.3 eV": 0.26, "0 to 1.5 eV": 0.26}, "shares_at_the_fermi_level_percent": {"Cu 3d": 8, "Au 5d": 5, "Ag 4d": 3, "the rest": 84}, "states_at_the_fermi_level_per_eV_per_atom_of_its_element": {"Cu 3d": 0.083, "Ag 4d": 0.035, "Au 5d": 0.052}}, "structure": {"origin_choice": 2, "cell": {"a": 3.994, "c": 7.965}, "sites": [["Mg", "2c", 0.25, 0.25, 0.235], ["Cu", "2a", 0.75, 0.25, 0], ["Ag", "2b", 0.75, 0.25, 0.5], ["Au", "2c", 0.25, 0.25, 0.7767]], "relaxed_in": "r²SCAN", "starting_structure": "a calculated one from the Alexandria database"}, "ground_state": {"method": "r²SCAN", "program": "our DFT code", "energy_above_hull_meV_per_atom": 66, "magnetic_order": "none"}, "notes_on_the_results": {"notes": ["Within 1.5 eV of the Fermi level the density of states, per eV and atom and averaged over about 0.1 eV, is highest (0.33) at −0.75 eV. Within 1.5 eV of the Fermi level it is lowest (0.20) at −1.20 eV.", "The rest of the states lies in shells that aren't named, such as most elements' outer s, or in no orbital, as between the atoms. At the Fermi level it is so large that the named shells are a poor description. Most metals' empty p shells aren't projected on, so their neighbours' counts and shares take in part of that weight."]}, "run_times": {"this_property": ["Our DFT code, r²SCAN single point with density of states (8 atoms, 405 k-points, 2,601-point k-mesh for the density of states): 18 s on 16 vCPUs (Intel Xeon)."]}}